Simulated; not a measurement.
{"formula": "AgScSe2", "space_group": "P2_12_12_1", "property": "electronic permittivity and Born charges", "method": {"name": "HSE06 perturbation theory, with the ions held, on the structure from r²SCAN", "program": "dft", "known_error": "In our tests of HSE06 on 19 crystals without moments, the electronic permittivity was typically 2% from the measured one, and at worst 35% too low."}, "notes": ["The indices and the reflectance, at normal incidence, hold well below the gap and above the vibrations, and the polarisability is by Clausius and Mossotti's relation. A single permittivity is a mean over directions, and the single index and the reflectance follow from the mean electronic permittivity. The principal indices are listed lowest first, and the birefringence is their spread.", "Tensors have x along a and y in the plane of a and b, and a Born tensor is that of the atom at its site's listed position, with a row for each direction of the field. An element's sites are numbered in the structure's order.", "The structure's stability wasn't tested in HSE06.", "The remaining notes are on the crystal's structure and ground state.", "A real form can lie above another if it is made at high pressure or temperature. DFT can also misrank two forms, as r²SCAN puts rutile above anatase, and hcp Co above bcc.", "r²SCAN puts Cu's and Ag's filled d levels too high, so such a compound's gap is typically 0.6 to 1.1 eV too narrow, and can close."], "caution": "Some of these results are doubtful; see the notes after them.", "structure": {"cell": {"a": 3.988, "b": 6.775, "c": 13.224}, "sites": [["Ag", "4a", 0.0245, 0.2133, 0.3811], ["Sc", "4a", 0.2254, 0.7196, 0.3698], ["Se", "4a", 0.224, 0.5765, 0.7252], ["Se", "4a", 0.2303, 0.9709, 0.531]], "relaxed_in": "r²SCAN", "starting_structure": "a calculated one from the Materials Project"}, "values": {"electronic_permittivity": 8.49, "refractive_index": 2.91, "principal_refractive_indices": [2.852, 2.929, 2.961], "birefringence": 0.109, "reflectance_below_the_gap": 0.239, "electronic_polarisability_Å3_per_formula_unit": 15.2, "electronic_permittivity_tensor": [[8.13, 0, 0], [0, 8.77, 0], [0, 0, 8.58]], "born_charges_e": [{"site": "Ag", "mean": 1.22, "tensor": [[0.93, -0.07, -0.03], [-0.07, 1.38, 0.04], [-0.09, -0.09, 1.33]]}, {"site": "Sc", "mean": 4.12, "tensor": [[4.49, 0.28, 0.05], [-0.05, 3.72, 0.3], [-0.13, 0.31, 4.16]]}, {"site": "Se1", "mean": -2.72, "tensor": [[-2.73, 0.13, -0.08], [0.14, -2.78, 1.12], [-0.15, 1.09, -2.65]]}, {"site": "Se2", "mean": -2.62, "tensor": [[-2.7, 0.02, -0.25], [0, -2.33, -0.09], [-0.18, -0.09, -2.84]]}]}, "ground_state": {"method": "r²SCAN", "program": "dft", "energy_above_hull_meV_per_atom": 18, "magnetic_order": "none"}, "notes_on_the_results": {"notes": ["Where the gap without exact exchange is narrow or closed, as it is here, HSE06's electronic permittivity can be far off.", "The remaining notes are on the crystal's structure and ground state.", "Another structure of this formula, one from the Materials Project in space group P-3m1, lies 18 meV per atom below the crystal."]}, "run_times": {"this_property": ["HSE06 single point (16 atoms, 24 k-points): 85 s on 16 vCPUs (Intel Xeon).", "HSE06 DFPT permittivity and Born charges with their ground state (16 atoms, 24 k-points, further k-points of its own for the field's response): 15 min on 32 vCPUs (Intel Xeon).", "Together these used 8.2 vCPU-hours."]}}